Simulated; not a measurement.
{"formula": "BeAlH5", "space_group": "P2_1", "property": "spin–orbit splittings at the band edges", "method": {"name": "r²SCAN with spin–orbit coupling", "program": "dft", "known_error": "In our tests on 11 semiconductors with no atom heavier than tellurium, r²SCAN's split-off energies were typically 5% under the measured ones (in Carrier and Wei, arXiv:cond-mat/0403409), while its gaps are usually too narrow, and its spin splittings have had only one test against measurement (Sakano et al., arXiv:1205.3005)."}, "notes": ["The bands, and so the gap, were made self-consistent with spin–orbit coupling, with no atom moved.", "The remaining notes are on the crystal's structure and ground state.", "The gap in r²SCAN is typically 20 to 30% too narrow, by our tests."], "structure": {"cell": {"a": 4.655, "b": 4.276, "c": 6.214, "beta": 92.83}, "sites": [["Be", "2a", 0.0022, 0, 0.1202], ["Al", "2a", 0.2439, 0.7398, 0.5008], ["H", "2a", 0.0545, 0.0466, 0.5897], ["H", "2a", 0.1239, 0.2648, 0.017], ["H", "2a", 0.2383, 0.5844, 0.7555], ["H", "2a", 0.2508, 0.8922, 0.2452], ["H", "2a", 0.4493, 0.435, 0.4198]], "relaxed_in": "r²SCAN", "starting_structure": "a calculated one from the Alexandria database"}, "values": {"r²SCAN_gap_without_the_coupling_eV": 4.25, "r²SCAN_gap_with_the_coupling_eV": 4.25, "valence_top_at": "Γ", "conduction_bottom_at": "Γ", "valence_spin_splitting_meV": 0, "valence_spin_splitting_coefficient_α_eV_Å": "under 0.05", "conduction_spin_splitting_meV": 0, "conduction_spin_splitting_coefficient_α_eV_Å": "under 0.05"}, "ground_state": {"method": "r²SCAN", "program": "dft", "energy_above_hull_meV_per_atom": 13, "magnetic_order": "none"}, "notes_on_the_results": {"notes": ["Without the coupling, neither edge is a threefold level that lies clear of the other bands, so no split-off energy is given.", "Spins at the valence edge: the band's two branches lie within 1 meV of each other. Near Γ they have no splitting that is linear in k, or one with a coefficient under 0.05 eV Å.", "Spins at the conduction edge: the band's two branches lie within 1 meV of each other. Near Γ they have no splitting that is linear in k, or one with a coefficient under 0.05 eV Å."]}, "run_times": {"this_property": ["r²SCAN+SOC single point with band energies (14 atoms, 72 k-points, with a search for the band edges over many further k-points): 8 s on 16 vCPUs (Intel Xeon)."]}}